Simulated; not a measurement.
{"material": "A free film of polar orthorhombic (Pca2₁) Hf0.5Zr0.5O2 with (011) faces, 8 layers of cations thick, at its crystal's own lattice, with 2 × (H2O taken up) on each face of the cell, with 1 × (H⁺ taken off on the polarisation's positive face and H⁺ added on its negative one) in the cell", "series": ["A free film of polar orthorhombic (Pca2₁) Hf0.5Zr0.5O2 with (011) faces, 8 layers of cations thick, at its crystal's own lattice, with n × (H2O taken up) on each face of the cell, with 1 × (H⁺ taken off on the polarisation's positive face and H⁺ added on its negative one) in the cell. What changes is the number n.", "A free film of polar orthorhombic (Pca2₁) Hf0.5Zr0.5O2 with (011) faces, 8 layers of cations thick, at its crystal's own lattice, with 2 × (H2O taken up) on each face of the cell. What changes is what cancels the polarisation's bound charge.", "A free film of a compound in the phase polar orthorhombic (Pca2₁) with (011) faces, 8 layers of cations thick, at its crystal's own lattice, with 2 × (H2O taken up) on each face of the cell, with 1 × (H⁺ taken off on the polarisation's positive face and H⁺ added on its negative one) in the cell. What changes is the compound."], "method": "Plane-wave PAW DFT in VASP 6.6.1, with static nuclei and a 600 eV cutoff, on a neutral periodic film of Hf8Zr8O36H8 with 14 Å of vacuum and a dipole correction. It was cut from the crystal's r²SCAN+rVV10 structure (indexed on a cell of 5.248, 5.039 and 5.061 Å at 90.0°, 90.2° and 90.0°), with a face of 5.248 × 7.142 Å at 89.9°. Hf and Zr fill alternate planes, which cross the film. Energies are on a 2×1 k-mesh that is shifted off Γ. Levels are on a 2×2 one with Γ, which can miss a band's edge, and so are HSE06's energies, as differences from r²SCAN+rVV10's. One-shot HSE06 is HSE06's energy and levels on r²SCAN+rVV10's orbitals, without self-consistency. There is no vibrational energy, substrate or electrode. The learned potential PET-MAD, with an electrostatic term of ours, relaxed 1518 arrangements of a face on 2 cuts of the crystal, with the inside held, and then 64 whole films. With its steps, r²SCAN+rVV10 relaxed 5 structures, and this is the lowest that keeps the phase. The others ended +0.02, +0.10, +0.13 and +0.14 eV from it. No larger cell was searched, and no other phase unless the film fell into it. Every atom was free, with no symmetry. The other functionals' values are single points on that structure and on its crystal's. By our own marks, a film keeps its phase if at most a twentieth of its middle layers' bonds break, as few are new, and as vectors they lie within 0.35 Å of the crystal's on average. A bond that moves by over 1.2 Å counts as broken.", "known_errors": ["We have no measured energy for this sort of ending.", "The crystals' ionisation energies in HSE06, one-shot or self-consistent, against 9 from photoemission on oxides and GaN: 7% off on average (our mark is 10%), and 3 are too large in size; the changes between them are 71% off (mark 50%), and 24 of 27 go the right way. This missed our marks.", "A search with twice the effort, from another seed, found a lower form, by over 0.02 J/m², in 3 of 34 films with an ending or moved ions that keep their phase. The largest gain was 0.09 J/m², or 8% of their mean surface energy.", "The records give the forms so found, but a film with no such start may have missed as much.", "With hydrogen on the faces, the levels depend on which of several nearly tied arrangements is lowest. In 33 of our first 94 watered films with several forms, those within 0.1 eV of each other differed by over 0.5 eV in the vacuum's step, and by up to 1.9 eV, or 30% of an ionisation energy.", "In PBEsol, Quantum ESPRESSO's energies for each area differ from VASP's by 1.1% on average, in 82 of our bare films.", "On average over the 306 of our bare Hf0.5Zr0.5O2 films that had both, one-shot HSE06 differs from self-consistent HSE06 by 0.2% in the energy for each area, +0.05 eV (+0.6%) in the ionisation energy and +0.13 eV (+2.4%) in the gap."], "doubts": ["Some of these results are doubtful; see the notes after them."], "thickness_at_the_crystal's_density_nm": 1.43, "r²SCAN+rVV10_phase": "Of the 81 bonds that its middle has as cut, it has broken 0, and it has made 0 new. As vectors they lie 0.06 Å from the crystal's. The coordination there is 6.8. So it keeps its phase.", "energies": {"about": "The film's energy over that of its crystal and the gases, for the area of its two faces, so it's their mean. The cell takes up 4 H2O, as free molecules at 0 K.", "surface_energy_J_per_m2": {"r²SCAN+rVV10": 0.396, "r²SCAN": 0.258, "PBEsol": 0.208, "LDA": 0.146, "one-shot HSE06": 0.253, "spread_as_percent_of_the_main_value": 63}, "the_compound's_usual_phase": "monoclinic (P2₁/c)", "the_film's_energy_over_that_phase's_crystal_and_the_gases_meV_per_cation": {"r²SCAN+rVV10": 154.5, "r²SCAN": 130.0, "PBEsol": 115.9, "LDA": 86.1, "one-shot HSE06": 140.2}, "its_own_crystal's_part_of_that_meV_per_cation": {"r²SCAN+rVV10": 38.7, "r²SCAN": 54.6, "PBEsol": 55.2, "LDA": 43.3, "one-shot HSE06": 66.1}, "coverage": "5.34 × (H2O taken up) per nm²", "energy_of_the_change_from_the_bare_film_eV": {"for": "the whole cell", "r²SCAN+rVV10": -7.667, "r²SCAN": -7.109, "PBEsol": -6.758, "LDA": -8.102, "one-shot HSE06": -6.467, "methods_agree_on_the_sign": "yes"}}, "r²SCAN+rVV10_stress": {"about": "The film's stress beyond its crystal's, as the mean of its two faces. It's positive where a face would shrink, and x is along the cell's first axis.", "surface_stress_N_per_m": {"xx": -0.88, "yy": 1.64, "xy": -0.14}}, "r²SCAN+rVV10_polarisation": {"the_crystal's_bound_charge_by_formal_charges": "0.91 e on each face of the cell (39 μC/cm²), positive on the bottom", "opposite_charge_of_the_moved_ions_e": 1, "cations'_mean_shift_against_the_anions_along_x_y_and_the_normal_A": {"in_the_crystal": [0.016, 0.204, -0.203], "in_the_film's_middle": [0.016, 0.208, -0.218]}, "about_that_shift": "The film's is the crystal's, plus the mean change in each middle cation's offset from the centre of the 8 anions that are its nearest in the unstrained crystal.", "that_shift_in_the_middle_along_the_crystal's_as_percent_of_it": 104}, "levels_eV": {"the_top's_vacuum_over_the_bottom's": {"r²SCAN+rVV10": -1.17, "r²SCAN": -1.18, "PBEsol": -1.07, "LDA": -1.03}, "about_the_edges": "Against the vacuum beside each face. The film's own edges are its last filled and first empty levels, wherever in the film they lie. The crystal's edges are those of the bulk, placed by the mean potential at the middle layers' cations, so they leave out surface states and confinement.", "the_film's_own_edges": {"r²SCAN+rVV10": {"top": {"ionisation_energy": 5.98, "electron_affinity": 1.54}, "bottom": {"ionisation_energy": 7.16, "electron_affinity": 2.72}, "gap": 4.44}, "one-shot HSE06": {"top": {"ionisation_energy": 6.77, "electron_affinity": 1.07}, "bottom": {"ionisation_energy": 7.94, "electron_affinity": 2.24}, "gap": 5.7}}, "the_crystal's_edges": {"r²SCAN+rVV10": {"top": {"ionisation_energy": 6.13, "electron_affinity": 1.55}, "bottom": {"ionisation_energy": 7.3, "electron_affinity": 2.73}, "gap": 4.58}, "one-shot HSE06": {"top": {"ionisation_energy": 6.88, "electron_affinity": 1.08}, "bottom": {"ionisation_energy": 8.05, "electron_affinity": 2.26}, "gap": 5.79}}, "change_in_the_crystal's_ionisation_energy_from_the_bare_film_as_the_faces'_mean": {"r²SCAN+rVV10": 0.46, "one-shot HSE06": 0.47, "methods_agree_on_the_sign": "yes"}}, "r²SCAN+rVV10_structure": {"about": "Coordinations are Hoppe's effective ones, with their weighted bond lengths. An anion's charge is Bader's, with its hydrogens'. A face's anions are those down to 1.2 Å under its outer layer of cations.", "space_group_within_0.05_A": "P1", "its_cut_leaves_two_like_faces": false, "the_crystal": {"coordination": 6.8, "bond_A": 2.139, "bader_charge_e": 2.67, "anions": ["4 O on 3 cations at 2.11 Å, -1.33 e", "4 O on 4 cations at 2.18 Å, -1.34 e"]}, "layers_of_cations_from_the_top": {"coordination": [6.2, 6.7, 6.7, 6.8, 6.8, 6.7, 6.8, 5.6], "bond_A": [2.113, 2.135, 2.141, 2.139, 2.14, 2.139, 2.143, 2.079], "bader_charge_e": [2.65, 2.67, 2.67, 2.67, 2.67, 2.67, 2.67, 2.64]}, "spacings_between_them_A": [1.707, 1.799, 1.787, 1.784, 1.78, 1.826, 1.705], "their_changes_from_the_crystal's_percent": [-4.8, 1.3, -0.4, 0.4, -0.8, 2.8, -5.0], "each_face's_anions_and_any_foreign_ones_inside": {"top": ["3 O on 3 cations at 2.09 Å, -1.30 e", "1 OH on 1 cation at 2.06 Å, -0.68 e", "2 OH on 2 cations at 2.24 Å, -0.72 e", "1 OH2 on 1 cation at 2.33 Å, +0.02 e"], "bottom": ["3 O on 3 cations at 2.11 Å, -1.31 e", "2 OH on 1 cation at 1.96 Å, -0.64 e", "1 OH on 2 cations at 2.16 Å, -0.70 e"]}, "cell_A": [[5.248, 0.0, 0.0], [0.018, 7.142, 0.0], [0.0, 0.0, 31.8]], "fractional_positions": {"H": "0.9502 0.9236 0.7794; 0.6816 0.4095 0.7685; 0.8627 0.2365 0.7661; 0.6618 0.7424 0.7268; 0.2994 0.6882 0.7198; 0.9554 0.3807 0.2864; 0.4505 0.5432 0.2418; 0.4863 0.2098 0.2206", "O": "0.8585 0.3774 0.7644; 0.8744 0.0040 0.7586; 0.1147 0.7112 0.7206; 0.6180 0.6466 0.7065; 0.2166 0.2452 0.7043; 0.7456 0.2039 0.6907; 0.3530 0.9573 0.6634; 0.2576 0.5056 0.6489; 0.8507 0.8868 0.6470; 0.7512 0.4734 0.6392; 0.1129 0.2181 0.6085; 0.6141 0.1432 0.5918; 0.2243 0.7542 0.5916; 0.7241 0.7146 0.5815; 0.3520 0.4647 0.5515; 0.8522 0.3946 0.5362; 0.2533 0.0086 0.5352; 0.7535 0.9696 0.5260; 0.1120 0.7188 0.4963; 0.2224 0.2584 0.4794; 0.6143 0.6443 0.4785; 0.7246 0.2189 0.4707; 0.3590 0.9648 0.4409; 0.8594 0.8937 0.4230; 0.2552 0.5143 0.4225; 0.7555 0.4718 0.4137; 0.1229 0.2217 0.3830; 0.6208 0.1445 0.3691; 0.2353 0.7659 0.3665; 0.7406 0.7160 0.3560; 0.3435 0.4714 0.3257; 0.8554 0.3768 0.3118; 0.2392 0.0121 0.3088; 0.7332 0.9804 0.3010; 0.4542 0.6725 0.2516; 0.4734 0.2835 0.2457", "Hf": "0.0214 0.9970 0.6984; 0.5213 0.7265 0.6387; 0.0229 0.4936 0.5886; 0.5204 0.2279 0.5289; 0.0208 0.9967 0.4759; 0.5301 0.7346 0.4155; 0.0348 0.5038 0.3656; 0.5003 0.2224 0.3063", "Zr": "0.9589 0.4536 0.6952; 0.4608 0.2391 0.6475; 0.9562 0.9803 0.5845; 0.4560 0.7468 0.5318; 0.9565 0.4807 0.4726; 0.4578 0.2483 0.4210; 0.9562 0.9877 0.3561; 0.4665 0.7694 0.3082"}}, "notes_on_the_results": {"doubts": ["The bare film that its change counts from lies on another cut of the crystal, so that change includes rearranging the film from one cut to the other.", "The bare film that its change counts from is only metastable, 0.35 J/m² over one that has left the phase, in r²SCAN+rVV10."]}, "run_times": ["a crystal's r²SCAN+rVV10 relaxation in VASP, with steps from PET-MAD, 2 runs (12 atoms): 255 to 281 s each on 16 vCPUs (AMD EPYC, Intel Xeon).", "a search of the faces with the learned potential PET-MAD, 6 runs (48 to 60 atoms): 515 to 866 s each on 16 vCPUs (AMD EPYC, Intel Xeon).", "a film's r²SCAN+rVV10 relaxation in VASP, with steps from PET-MAD, 11 runs (48 to 60 atoms): 423 to 2,193 s each on 16 vCPUs (AMD EPYC, Intel Xeon).", "relaxations with the learned potential PET-MAD, 2 runs (48 to 60 atoms): 31 to 83 s each on 8 vCPUs (AMD EPYC, Intel Xeon).", "a film's single points in VASP, in r²SCAN+rVV10, r²SCAN, PBEsol and the LDA, with Bader's charges by critic2, 2 runs (48 to 60 atoms): 595 to 994 s each on 16 vCPUs (AMD EPYC, Intel Xeon).", "a film's one-shot HSE06 single point in VASP, after one in r²SCAN+rVV10, 2 runs (48 to 60 atoms): 742 to 780 s each on 16 vCPUs (AMD EPYC, Intel Xeon).", "a crystal's single points in VASP, in r²SCAN+rVV10, r²SCAN, PBEsol and the LDA, with Bader's charges by critic2 (12 atoms): 135 s on 8 vCPUs (AMD EPYC).", "a crystal's one-shot HSE06 single point in VASP, after one in r²SCAN+rVV10, 3 runs (12 atoms): 174 to 210 s each on 8 vCPUs (AMD EPYC).", "a crystal's single points in VASP, in r²SCAN+rVV10, r²SCAN, PBEsol and the LDA, with Bader's charges by critic2, 2 runs (12 atoms): 169 to 322 s each on 16 vCPUs (AMD EPYC).", "a film's HSE06 single point in VASP, after one in r²SCAN+rVV10 (48 atoms): 4,811 s on 32 vCPUs (AMD EPYC).", "a crystal's HSE06 single point in VASP, after one in r²SCAN+rVV10 (12 atoms): 1,441 s on 32 vCPUs (AMD EPYC).", "a molecule's r²SCAN+rVV10 relaxation in VASP, and its single points in the other functionals (3 atoms): 457 s on 16 vCPUs (AMD EPYC)."]}